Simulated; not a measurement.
{"formula": "GeF2", "space_group": "P2_12_12_1", "property": "phonon spectrum", "method": {"name": "harmonic phonons by finite displacements in r²SCAN+rVV10", "program": "The DFT code for the forces and phonopy 4.13 for the dynamical matrices, with our own scripts for the force constants, their interpolation and the sums", "known_error": "In our tests of r²SCAN on insulators without moments, the highest optical frequency at Γ, without any longitudinal shift, was typically 1.3% from the measured one (91 crystals) and the entropy at 298 K 1.2% (62), with nine in ten within about 6 and 4%, but one soft polar mode was 30% too low. Those tests had phonopy's usual interpolation, and not this one, which hasn't been tested against measurement. It's least sure for the softest sound waves, which it can make too stiff or too soft, and so for the displacements, above all in layers, chains or molecules."}, "notes": ["The force constants are from frozen waves at 10 distinct wavevectors, on a superlattice that is at least 13 Å across.", "The LO–TO splitting is from Born charges and ε∞ found by perturbation theory with r²SCAN.", "The optical frequencies at Γ are without the shift of the longitudinal modes.", "The sums over the modes are given whether or not the crystal survives to each temperature, and leave out anharmonicity and thermal expansion.", "An instability between the calculated wavevectors could be missed, as could a weak one to a uniform strain.", "The Debye temperature is that of a Debye spectrum with the same mean frequency, and can lie far from the usual one, which rests on the sound waves.", "Wavevectors q are in the reciprocal axes of the conventional cell.", "The remaining notes are on the crystal's structure and ground state.", "The gap of a halide in r²SCAN+rVV10 is typically 25 to 35% too narrow, by our tests."], "values": {"has_imaginary_modes": false, "highest_frequency_cm-1": 595, "optical_frequencies_at_gamma_cm-1": [46, 46, 60, 78, 80, 96, 99, 105, 106, 111, 130, 132, 149, 151, 171, 179, 198, 199, 212, 231, 234, 238, 248, 250, 267, 347, 372, 398, 462, 476, 507, 527, 549], "highest_longitudinal_frequency_at_gamma_cm-1": 595, "frequencies_at_zone_boundary_cm-1": {"q = (0, 0, 1/2)": [33, 33, 40, 40, 55, 55, 82, 82, 94, 94, 108, 108, 122, 122, 129, 129, 166, 166, 205, 205, 206, 206, 239, 239, 247, 247, 260, 260, 361, 361, 469, 469, 509, 509, 551, 551], "q = (1/2, 0, 0)": [41, 41, 55, 55, 64, 64, 88, 88, 101, 101, 107, 107, 111, 111, 145, 145, 166, 166, 173, 173, 212, 212, 237, 237, 247, 247, 271, 271, 364, 364, 410, 410, 494, 494, 571, 571], "q = (1/2, 0, 1/2)": [45, 45, 56, 56, 72, 72, 79, 79, 99, 99, 109, 109, 126, 126, 151, 151, 157, 157, 184, 184, 197, 197, 237, 237, 248, 248, 265, 265, 366, 366, 406, 406, 500, 500, 567, 567], "q = (0, 1/2, 0)": [46, 46, 54, 54, 63, 63, 94, 94, 96, 96, 104, 104, 144, 144, 153, 153, 175, 175, 188, 188, 205, 205, 234, 234, 245, 245, 264, 264, 404, 404, 430, 430, 481, 481, 548, 548], "q = (0, 1/2, 1/2)": [53, 53, 59, 59, 77, 77, 82, 82, 93, 93, 104, 104, 145, 145, 158, 158, 177, 177, 191, 191, 199, 199, 234, 234, 248, 248, 253, 253, 410, 410, 412, 412, 492, 492, 546, 546], "q = (1/2, 1/2, 0)": [55, 55, 62, 62, 67, 67, 80, 80, 106, 106, 111, 111, 153, 153, 155, 155, 163, 163, 192, 192, 203, 203, 205, 205, 251, 251, 275, 275, 374, 374, 411, 411, 514, 514, 523, 523], "q = (1/2, 1/2, 1/2)": [60, 60, 60, 60, 79, 79, 79, 79, 102, 102, 102, 102, 156, 156, 156, 156, 177, 177, 177, 177, 209, 209, 209, 209, 260, 260, 260, 260, 395, 395, 395, 395, 518, 518, 518, 518]}, "dispersion_cm-1": {"(ζ, 0, 0)": {"ζ = 0": [0, 0, 0, 46, 46, 60, 79, 80, 96, 99, 105, 111, 119, 130, 132, 149, 170, 171, 179, 199, 204, 212, 231, 234, 238, 248, 267, 287, 347, 372, 398, 462, 482, 527, 549, 595], "ζ = 1/4*": [27, 34, 45, 48, 50, 67, 80, 84, 97, 98, 106, 112, 114, 122, 141, 154, 159, 164, 182, 187, 200, 217, 234, 238, 244, 245, 269, 280, 352, 371, 398, 440, 487, 512, 556, 585], "ζ = 1/2": [41, 41, 55, 55, 64, 64, 88, 88, 101, 101, 107, 107, 111, 111, 145, 145, 166, 166, 173, 173, 212, 212, 237, 237, 247, 247, 271, 271, 364, 364, 410, 410, 494, 494, 571, 571]}, "(0, ζ, 0)": {"ζ = 0": [0, 0, 0, 46, 46, 60, 78, 81, 96, 105, 106, 111, 126, 130, 140, 149, 151, 179, 198, 198, 199, 231, 234, 235, 248, 250, 267, 282, 347, 398, 462, 469, 476, 507, 527, 573], "ζ = 1/4*": [30, 32, 48, 51, 56, 64, 82, 85, 96, 101, 107, 111, 132, 139, 143, 145, 154, 184, 193, 199, 203, 218, 235, 236, 247, 248, 267, 270, 362, 407, 454, 457, 470, 491, 534, 565], "ζ = 1/2": [46, 46, 54, 54, 63, 63, 94, 94, 96, 96, 104, 104, 144, 144, 153, 153, 175, 175, 188, 188, 205, 205, 234, 234, 245, 245, 264, 264, 404, 404, 430, 430, 481, 481, 548, 548]}, "(0, 0, ζ)": {"ζ = 0": [0, 0, 0, 46, 60, 69, 78, 80, 96, 99, 105, 106, 111, 130, 132, 151, 157, 171, 198, 199, 200, 212, 234, 238, 248, 250, 258, 271, 347, 372, 462, 476, 507, 511, 549, 553], "ζ = 1/4*": [16, 21, 32, 48, 50, 68, 72, 88, 96, 98, 104, 109, 110, 130, 130, 141, 159, 171, 201, 203, 203, 210, 236, 238, 246, 253, 255, 267, 351, 369, 464, 474, 507, 510, 549, 552], "ζ = 1/2": [33, 33, 40, 40, 55, 55, 82, 82, 94, 94, 108, 108, 122, 122, 129, 129, 166, 166, 205, 205, 206, 206, 239, 239, 247, 247, 260, 260, 361, 361, 469, 469, 509, 509, 551, 551]}}, "density_of_states": {"bin_width_cm-1": 40, "percent_of_modes": [2, 15, 17, 11, 11, 11, 11, 0, 1, 5, 5, 1, 5, 4, 1]}, "mean_frequency_cm-1": 216, "mean_frequency_by_element_cm-1": {"Ge": 165, "F": 242}, "debye_temperature_of_the_mean_frequency_K": 415, "widest_gap_cm-1": 60, "branch_groups": [{"branches": 28, "range_cm-1": [0, 287], "kinetic_energy_percent": {"F": 63, "Ge": 37}}, {"branches": 8, "range_cm-1": [347, 595], "kinetic_energy_percent": {"F": 78, "Ge": 22}}], "zero_point_energy_meV_per_atom": 40.2, "vibrational_free_energy_meV_per_atom": {"50 K": 39, "100 K": 35, "200 K": 17, "298 K": -11, "600 K": -139, "1000 K": -366}, "vibrational_entropy_J_per_K_mol_atoms": {"50 K": 4.3, "100 K": 11.6, "200 K": 23.3, "298 K": 31.7, "600 K": 48.1, "1000 K": 60.6}, "isochoric_heat_capacity_J_per_K_mol_atoms": {"50 K": 7.2, "100 K": 13.8, "200 K": 19.8, "298 K": 22.2, "600 K": 24.2, "1000 K": 24.7}, "isochoric_specific_heat_at_298_K_J_per_g_K": 0.601, "mean_on_site_force_constant_N_per_m": {"Ge": 197, "F": 90}, "rms_displacement_along_one_axis_at_298_K_Å": {"Ge": 0.136, "F": 0.168}, "rms_displacement_along_one_axis_at_0_K_Å": {"Ge": 0.05, "F": 0.076}, "rms_displacement_by_axis_at_298_K_Å": {"Ge": {"a": 0.136, "b": 0.139, "c": 0.132}, "F": {"a": 0.179, "b": 0.161, "c": 0.164}}}, "measured": ["Measured: standard entropy 84.098 J/(mol K) (298 K)."], "structure": {"cell": {"a": 4.458, "b": 5.118, "c": 8.02}, "sites": [["Ge", "4a", 0.2479, 0.0052, 0.1271], ["F", "4a", 0.0399, 0.5886, 0.5275], ["F", "4a", 0.0691, 0.2337, 0.2841]], "relaxed_in": "r²SCAN+rVV10", "starting_structure": "a measured one from the Crystallography Open Database"}, "ground_state": {"method": "r²SCAN+rVV10", "program": "dft", "energy_above_hull_meV_per_atom": 21, "magnetic_order": "none"}, "notes_on_the_results": {"notes": ["For the interpolation, each force constant, apart from the dipoles' part, which is summed by Ewald's method, is shared among its pair's periodic images, with weights that fall as the seventh power of their distance, and the shares are then adjusted to meet Born and Huang's conditions of rotational invariance and zero stress. That leaves the modes at the superlattice's own wavevectors as they were calculated.", "The zone's boundary is listed only where a wave doubles the cell. The softest mode there has 59% of its kinetic energy on Ge and 41% on F, and moves the atoms mostly along a. F moves furthest.", "The dispersion's lines are in the reciprocal axes of the conventional cell, and run from Γ up to the wave that doubles the primitive cell. A point with * is interpolated, which is least sure for the lowest branches, and can make a real mode imaginary, or an imaginary one real. At ζ = 0 the longitudinal modes have their shift for that direction.", "The remaining notes are on the crystal's structure and ground state.", "Its volume ends 9% smaller than in the measured structure from which it began. The calculation leaves out thermal and zero-point expansion."]}, "run_times": {"this_property": ["r²SCAN+rVV10 single point, 19 runs (12 atoms, 64 k-points): 11 to 20 s each on 4 vCPUs (AMD EPYC), summing to 4.8 min.", "r²SCAN+rVV10 single point, 63 runs (24 atoms, 32 k-points): 7 to 18 s each on 16 vCPUs, summing to 11 min.", "r²SCAN+rVV10 single point, 36 runs (48 atoms, 16 k-points): 13 to 24 s each on 16 vCPUs (AMD EPYC), summing to 11 min.", "r²SCAN DFPT permittivity and Born charges with their ground state (12 atoms, 48 k-points, further k-points of its own for the field's response): 9 s on 16 vCPUs (AMD EPYC).", "phonopy, phonon spectrum and thermal properties from given force constants (12 atoms): 3 s on 4 vCPUs (AMD EPYC).", "phonopy, phonon spectrum and thermal properties from given force constants (12 atoms): 9 s on 1 vCPU (Intel Xeon).", "phonopy, phonon density of states from given force constants (12 atoms): 2 s on 1 vCPU (Intel Xeon).", "phonopy, phonon dispersion from given force constants (12 atoms): 1 s on 1 vCPU (Intel Xeon).", "Together these used 6.2 vCPU-hours."]}}